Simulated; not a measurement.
{"material": "PtGa₂ on GaP(001)", "family": "semiconductors under one contact", "design": {"semiconductor": "GaP", "face": "(001)", "contact": "PtGa2"}, "name": "PtGa₂ on GaP(001)", "semiconductor": "GaP", "semiconductor_face": "(001)", "contact": "PtGa2", "contact_structure": "fluorite type", "contact_space_group": "Fm-3m", "spin": "none, so any magnetic order is left out", "terminating_element": null, "segregated_element": null, "method": "Periodic cells of alternating semiconductor and contact, each with two interfaces and its own orientation of the contact, which takes the strain. The learned potential PET-MAD chose each cell's endings and arrangement. Our DFT code then relaxed all but the semiconductor's middle in r²SCAN (PAW, 480 eV). A barrier joins r²SCAN's Fermi level to the bulk's HSE06 band edges through the electrostatic potential in that middle, with spin–orbit coupling in the valence edge. It and the interface energy are means of the cell's two interfaces. The interface energy is against the bulk semiconductor and the strained contact, whose strain energy is the learned potential's, at the chemical potentials given, which are in the middle of any range that is left free, and against the pure element for any added atoms. That with no reservoir has each cell at the potentials that favour it least, of those that the two crystals allow. A relaxation has settled once its forces are under 0.12 eV/Å and the next step promises under 0.03 eV, or once they are under 0.35 eV/Å and two steps have gained under 0.03 eV.", "check_against_measurements": {"summary": "The calculated electron barriers were compared with 84 published values, for cleanly laid metals and a few silicides on 16 semiconductors, and their difference between two semiconductors under one contact was 0.42 eV off (root mean square), or 0.38 eV without two partly finished cases. Diamond, SiC, GaN and ZnO were then set aside, as their barriers had been 0.6 to 1.2 eV off in separate checks of changing the contact, and on the other eleven it was 0.30 eV off, against 0.58 eV for predicting none, with barriers that were 0.16 eV too low on average, and nearly 0.4 eV on ZnS, ZnTe and CdTe. The difference between two contacts on one III–V crystal was worse than predicting none, and so was that between two nitrides or other such compounds on Si or Ge. On Ge, counting a later comparison, six of the seven contacts that were calculated under 0.35 eV measure 0.49 to 0.60. The ordered alloys, InAs, GaSb, AlSb, AlP, BP, BAs, BeTe, CdSe, the polar faces of CdS, compound contacts on any of these but Si and Ge, hole barriers, interface energies and the effect of changing the face are unchecked.", "properties": {"electron barrier": {"bar": "missed, with an error in a change of 0.42 eV, against a bar of 0.40 and 1.50 for predicting no change, once two partly finished cases are counted", "least_change_taken_as_resolved": "0.45 eV"}}, "failed": {"a barrier's change between two contacts on one III–V crystal": "an error in a change of 0.22 eV, against a bar of 0.40 and 0.17 for predicting no change", "a barrier's change between two nitrides or other such compounds on Si or Ge": "an error in a change of 0.36 eV, against a bar of 0.40 and 0.26 for predicting no change"}}, "notes": ["every interface is clean and at 0 K; the search lets the outer 3 to 4 Å of each crystal mix, which for a reactive metal can take up most or all of the contact, as that may be only 11 Å thick", "the search is short and can miss the lowest arrangement, and the barriers have no image lowering or band bending", "the k-mesh is shifted to leave out the zone's centre, so states at a band's very edge aren't sampled; a negative barrier means that the Fermi level lies in the band, and its size is rough", "VASP supplied the band edges' small steps from the k-mesh to the true extrema, and the spin–orbit shift"], "electron_barrier_eV": 1.39, "hole_barrier_eV": 0.84, "hse06_band_gap_eV": 2.23, "interface_energy_J_per_m2": 0.98, "interface_energy_with_no_reservoir_J_per_m2": 1.28, "values_are": "means over the cells", "cells_without_a_result": 0, "barrier_standard_error_eV": 0.1, "barrier_standard_error_is": "from these cells' scatter", "chemical_potentials_against_the_elements_eV": {"Ga": -0.47, "P": -0.58, "Pt": -0.95}, "cells": [{"contact_face": "(311)", "contact_strains_percent": [6.0, -4.1], "area_angstrom2": 89.1, "formula": "Ga88P54Pt21", "electron_barrier_eV": 1.49, "hole_barrier_eV": 0.74, "interface_energy_J_per_m2": 0.97, "rough_electron_barriers_at_the_semiconductors_upper_and_lower_faces_from_the_field_in_its_middle_eV": [1.55, 1.44], "k_mesh": [4, 2, 1], "largest_force_eV_per_angstrom": 0.073, "relaxation_settled": true, "thickest_mixed_layer_angstrom": 0.0, "contact_atoms": 59, "contact_atoms_over_3.6_angstrom_from_the_semiconductors": 34, "structure_from_the_learned_potential": {"lattice_angstrom": [[-7.707, 0.0, 0.0], [-3.854, -11.561, 0.0], [-0.414, -2.525, 35.331]], "species": ["Ga", "Ga", "Ga", "Pt", "Pt", "Pt", "Pt", "Ga", "Ga", "Ga", "Ga", "Ga", "Pt", "Pt", "Ga", "Ga", "Ga", "Ga", "P", "P", "P", "P", "P", "P", "Ga", "Ga", "Ga", "Ga", "Ga", "Ga", "P", "P", "P", "P", "P", "P", "Ga", "Ga", "Ga", "Ga", "Ga", "Ga", "P", "P", "P", "P", "P", "P", "Ga", "Ga", "Ga", "Ga", "Ga", "Ga", "P", "P", "P", "P", "P", "P", "Ga", "Ga", "Ga", "Ga", "Ga", "Ga", "P", "P", "P", "P", "P", "P", "Ga", "Ga", "Ga", "Ga", "Ga", "Ga", "P", "P", "P", "P", "P", "P", "Ga", "Ga", "Ga", "Ga", "Ga", "Ga", "P", "P", "P", "P", "P", "P", "Ga", "Ga", "Ga", "Ga", "Ga", "Ga", "P", "P", "P", "P", "P", "P", "Ga", "Ga", "Ga", "Ga", "Ga", "Ga", "P", "P", "P", "P", "P", "P", "Ga", "Ga", "Ga", "Pt", "Pt", "Ga", "Pt", "Ga", "Ga", "Ga", "Pt", "Pt", "Pt", "Ga", "Ga", "Ga", "Ga", "Ga", "Ga", "Pt", "Pt", "Pt", "Ga", "Ga", "Ga", "Ga", "Ga", "Ga", "Pt", "Pt", "Pt", "Ga", "Ga", "Ga", "Ga", "Ga", "Ga", "Pt", "Pt", "Pt", "Ga", "Ga", "Ga"], "cartesian_positions_angstrom": [[-7.45, -3.989, -14.184], [-1.116, -0.18, -14.007], [-6.062, -7.946, -13.973], [-5.056, -3.378, -13.646], [-3.661, -0.83, -13.668], [-8.6, -8.522, -13.606], [-2.109, -4.485, -13.426], [-4.64, -5.731, -13.239], [-3.52, -9.35, -13.225], [-6.283, -1.35, -13.144], [-9.867, -6.791, -12.43], [-8.964, -10.66, -12.33], [-4.446, -7.574, -11.678], [-11.543, -11.466, -11.716], [-3.706, -3.698, -11.543], [-8.19, -3.899, -11.531], [-7.098, -7.802, -11.515], [-2.598, -0.088, -11.464], [-7.689, -1.879, -10.345], [-3.971, -9.517, -10.315], [-7.661, -9.733, -10.276], [-7.741, -5.833, -10.25], [-3.988, -5.724, -10.221], [-3.674, -1.834, -10.17], [-5.746, -1.905, -8.947], [-9.711, -9.618, -8.955], [-2.005, -5.827, -8.885], [-5.85, -5.727, -8.81], [-1.807, -1.972, -8.784], [-5.756, -9.669, -8.792], [-9.639, -11.545, -7.56], [-9.654, -7.734, -7.516], [-5.776, -3.795, -7.495], [-5.82, -7.695, -7.492], [-1.897, -3.91, -7.481], [-1.892, -0.03, -7.449], [-7.733, -7.708, -6.134], [-7.69, -3.853, -6.12], [-3.873, -7.709, -6.143], [-3.841, -3.85, -6.137], [-3.862, 0.001, -6.152], [-7.672, 0.003, -6.126], [-7.708, -5.781, -4.769], [-7.708, -1.927, -4.769], [-3.854, -5.781, -4.769], [-3.854, -1.927, -4.769], [-7.708, -9.634, -4.769], [-3.854, -9.634, -4.769], [-5.781, -9.634, -3.406], [-5.781, -5.781, -3.406], [-9.634, -9.634, -3.406], [-1.927, -5.781, -3.406], [-1.927, -1.927, -3.406], [-5.781, -1.927, -3.406], [-5.781, -7.708, -2.044], [-5.781, -3.854, -2.044], [-9.634, -7.708, -2.044], [-1.927, -3.854, -2.044], [-1.927, 0.0, -2.044], [-5.781, 0.0, -2.044], [-3.854, -11.561, -0.681], [-3.854, -7.708, -0.681], [-7.708, -11.561, -0.681], [-7.708, -7.708, -0.681], [-7.708, -3.854, -0.681], [-3.854, -3.854, -0.681], [-3.854, -9.634, 0.681], [-3.854, -5.781, 0.681], [-7.708, -9.634, 0.681], [-7.708, -5.781, 0.681], [-7.708, -1.927, 0.681], [-3.854, -1.927, 0.681], [-5.781, -1.927, 2.044], [-9.634, -9.634, 2.044], [-1.927, -1.927, 2.044], [-5.781, -9.634, 2.044], [-5.781, -5.781, 2.044], [-9.634, -5.781, 2.044], [-5.781, 0.0, 3.406], [-9.634, -7.708, 3.406], [-1.927, 0.0, 3.406], [-5.781, -7.708, 3.406], [-5.781, -3.854, 3.406], [-1.927, -3.854, 3.406], [-3.854, -3.854, 4.769], [-7.708, -11.561, 4.769], [-7.708, -3.854, 4.769], [-3.854, -11.561, 4.769], [-3.854, -7.708, 4.769], [-7.708, -7.708, 4.769], [-3.844, -1.933, 6.122], [-7.703, -9.634, 6.128], [-7.716, -1.932, 6.118], [-3.862, -9.631, 6.129], [-3.858, -5.777, 6.135], [-7.714, -5.779, 6.132], [-5.78, -1.961, 7.462], [-9.635, -9.616, 7.484], [-5.789, -5.757, 7.505], [-1.932, -5.771, 7.51], [-1.923, -1.926, 7.507], [-5.782, -9.649, 7.513], [-5.8, -0.023, 8.773], [-5.792, -7.698, 8.844], [-1.904, -3.847, 8.873], [-9.627, -7.707, 8.869], [-1.933, -0.009, 8.883], [-5.783, -3.841, 8.885], [-3.941, -0.062, 10.184], [-7.644, -0.09, 10.202], [-3.876, -7.689, 10.21], [-3.829, -3.842, 10.236], [-7.688, -7.682, 10.254], [-7.706, -3.82, 10.291], [-3.923, -9.68, 11.512], [-7.919, -9.656, 11.51], [-3.871, -1.916, 11.629], [-3.681, -5.803, 11.602], [-7.813, -1.904, 11.691], [-7.677, -5.771, 11.658], [-5.883, -10.516, 12.474], [-5.629, -5.473, 12.801], [-5.852, -1.914, 12.999], [-2.019, -1.524, 13.058], [-9.537, -5.475, 13.014], [-10.284, -9.427, 13.372], [-7.798, -9.575, 13.857], [-3.031, -3.63, 14.177], [-8.825, -7.341, 14.411], [-3.65, -0.437, 14.511], [-3.704, -7.367, 14.589], [-9.92, -11.464, 14.778], [-5.524, -3.859, 14.671], [-7.976, -4.476, 14.732], [-0.808, -0.372, 14.929], [-6.104, -8.163, 14.988], [-3.787, -9.574, 15.948], [-5.16, -5.887, 16.055], [-6.608, -2.056, 16.0], [-6.343, -10.367, 16.29], [-7.651, -6.44, 16.475], [-1.507, -2.564, 16.099], [-2.453, -7.102, 16.842], [-3.981, -3.28, 16.745], [-8.798, -10.895, 16.951], [-2.698, -0.924, 17.746], [-7.66, -8.624, 17.778], [-9.092, -4.627, 17.627], [-5.266, -1.546, 18.159], [-10.255, -9.253, 18.178], [-3.815, -5.424, 18.162], [-5.066, -9.968, 18.503], [-6.306, -6.115, 18.602], [-7.825, -2.201, 18.412], [-5.279, -3.716, 19.448], [-10.437, -11.417, 19.587], [-3.802, -7.545, 19.628], [-7.764, -4.335, 19.814], [-1.38, -0.583, 19.9], [-6.372, -8.27, 19.948], [-3.889, -1.226, 20.329], [-8.926, -8.888, 20.343], [-2.579, -4.979, 20.342]]}, "structure_relaxed_in_r2scan": {"lattice_angstrom": [[-7.707, 0.0, 0.0], [-3.854, -11.561, 0.0], [-0.442, -2.573, 35.319]], "species": ["Ga", "Ga", "Ga", "Pt", "Pt", "Pt", "Pt", "Ga", "Ga", "Ga", "Ga", "Ga", "Pt", "Pt", "Ga", "Ga", "Ga", "Ga", "P", "P", "P", "P", "P", "P", "Ga", "Ga", "Ga", "Ga", "Ga", "Ga", "P", "P", "P", "P", "P", "P", "Ga", "Ga", "Ga", "Ga", "Ga", "Ga", "P", "P", "P", "P", "P", "P", "Ga", "Ga", "Ga", "Ga", "Ga", "Ga", "P", "P", "P", "P", "P", "P", "Ga", "Ga", "Ga", "Ga", "Ga", "Ga", "P", "P", "P", "P", "P", "P", "Ga", "Ga", "Ga", "Ga", "Ga", "Ga", "P", "P", "P", "P", "P", "P", "Ga", "Ga", "Ga", "Ga", "Ga", "Ga", "P", "P", "P", "P", "P", "P", "Ga", "Ga", "Ga", "Ga", "Ga", "Ga", "P", "P", "P", "P", "P", "P", "Ga", "Ga", "Ga", "Ga", "Ga", "Ga", "P", "P", "P", "P", "P", "P", "Ga", "Ga", "Ga", "Pt", "Pt", "Ga", "Pt", "Ga", "Ga", "Ga", "Pt", "Pt", "Pt", "Ga", "Ga", "Ga", "Ga", "Ga", "Ga", "Pt", "Pt", "Pt", "Ga", "Ga", "Ga", "Ga", "Ga", "Ga", "Pt", "Pt", "Pt", "Ga", "Ga", "Ga", "Ga", "Ga", "Ga", "Pt", "Pt", "Pt", "Ga", "Ga", "Ga"], "cartesian_positions_angstrom": [[-7.43, -3.988, -14.16], [-1.085, -0.182, -14.047], [-6.04, -7.943, -13.919], [-5.031, -3.381, -13.624], [-3.613, -0.831, -13.716], [-8.598, -8.514, -13.646], [-2.108, -4.49, -13.431], [-4.609, -5.738, -13.249], [-3.491, -9.368, -13.23], [-6.236, -1.345, -13.152], [-9.836, -6.787, -12.395], [-8.917, -10.669, -12.354], [-4.419, -7.581, -11.685], [-11.516, -11.482, -11.752], [-3.685, -3.71, -11.514], [-8.201, -3.893, -11.532], [-7.115, -7.801, -11.51], [-2.586, -0.102, -11.48], [-7.688, -1.894, -10.337], [-3.962, -9.536, -10.335], [-7.674, -9.74, -10.276], [-7.757, -5.835, -10.258], [-4.012, -5.698, -10.205], [-3.67, -1.826, -10.163], [-5.749, -1.905, -8.948], [-9.716, -9.617, -8.957], [-2.025, -5.817, -8.89], [-5.866, -5.728, -8.801], [-1.8, -1.97, -8.778], [-5.744, -9.663, -8.806], [-9.644, -11.544, -7.561], [-9.662, -7.729, -7.522], [-5.783, -3.794, -7.491], [-5.822, -7.697, -7.494], [-1.898, -3.908, -7.48], [-1.893, -0.021, -7.456], [-7.738, -7.709, -6.132], [-7.695, -3.853, -6.116], [-3.876, -7.709, -6.14], [-3.845, -3.851, -6.136], [-3.866, -0.0, -6.152], [-7.673, 0.002, -6.124], [-7.708, -5.781, -4.769], [-7.708, -1.927, -4.769], [-3.854, -5.781, -4.769], [-3.854, -1.927, -4.769], [-7.708, -9.634, -4.769], [-3.854, -9.634, -4.769], [-5.781, -9.634, -3.406], [-5.781, -5.781, -3.406], [-9.634, -9.634, -3.406], [-1.927, -5.781, -3.406], [-1.927, -1.927, -3.406], [-5.781, -1.927, -3.406], [-5.781, -7.708, -2.044], [-5.781, -3.854, -2.044], [-9.634, -7.708, -2.044], [-1.927, -3.854, -2.044], [-1.927, 0.0, -2.044], [-5.781, 0.0, -2.044], [-3.854, -11.561, -0.681], [-3.854, -7.708, -0.681], [-7.708, -11.561, -0.681], [-7.708, -7.708, -0.681], [-7.708, -3.854, -0.681], [-3.854, -3.854, -0.681], [-3.854, -9.634, 0.681], [-3.854, -5.781, 0.681], [-7.708, -9.634, 0.681], [-7.708, -5.781, 0.681], [-7.708, -1.927, 0.681], [-3.854, -1.927, 0.681], [-5.781, -1.927, 2.044], [-9.634, -9.634, 2.044], [-1.927, -1.927, 2.044], [-5.781, -9.634, 2.044], [-5.781, -5.781, 2.044], [-9.634, -5.781, 2.044], [-5.781, 0.0, 3.406], [-9.634, -7.708, 3.406], [-1.927, 0.0, 3.406], [-5.781, -7.708, 3.406], [-5.781, -3.854, 3.406], [-1.927, -3.854, 3.406], [-3.854, -3.854, 4.769], [-7.708, -11.561, 4.769], [-7.708, -3.854, 4.769], [-3.854, -11.561, 4.769], [-3.854, -7.708, 4.769], [-7.708, -7.708, 4.769], [-3.845, -1.934, 6.13], [-7.704, -9.631, 6.135], [-7.718, -1.932, 6.126], [-3.86, -9.63, 6.136], [-3.856, -5.775, 6.14], [-7.714, -5.776, 6.137], [-5.784, -1.963, 7.465], [-9.635, -9.61, 7.489], [-5.789, -5.758, 7.501], [-1.93, -5.77, 7.513], [-1.925, -1.924, 7.511], [-5.783, -9.641, 7.514], [-5.794, -0.023, 8.779], [-5.789, -7.685, 8.853], [-1.912, -3.843, 8.892], [-9.623, -7.697, 8.883], [-1.937, -0.002, 8.886], [-5.794, -3.845, 8.893], [-3.937, -0.062, 10.19], [-7.648, -0.079, 10.196], [-3.874, -7.665, 10.212], [-3.846, -3.83, 10.244], [-7.681, -7.668, 10.259], [-7.715, -3.816, 10.308], [-3.904, -9.653, 11.507], [-7.873, -9.65, 11.508], [-3.897, -1.904, 11.64], [-3.716, -5.776, 11.624], [-7.813, -1.881, 11.692], [-7.682, -5.773, 11.677], [-5.86, -10.484, 12.486], [-5.656, -5.428, 12.826], [-5.865, -1.933, 13.006], [-2.031, -1.495, 13.054], [-9.563, -5.463, 13.027], [-10.284, -9.412, 13.388], [-7.79, -9.534, 13.879], [-3.047, -3.583, 14.176], [-8.79, -7.294, 14.401], [-3.683, -0.409, 14.466], [-3.664, -7.363, 14.606], [-9.936, -11.449, 14.78], [-5.535, -3.796, 14.691], [-7.976, -4.43, 14.708], [-0.84, -0.367, 14.944], [-6.063, -8.137, 14.963], [-3.822, -9.597, 15.931], [-5.166, -5.852, 16.023], [-6.645, -2.014, 16.032], [-6.352, -10.354, 16.315], [-7.632, -6.445, 16.484], [-1.499, -2.585, 16.121], [-2.442, -7.135, 16.843], [-3.951, -3.339, 16.727], [-8.761, -10.944, 16.947], [-2.684, -0.94, 17.71], [-7.696, -8.619, 17.758], [-9.12, -4.652, 17.609], [-5.234, -1.581, 18.137], [-10.246, -9.294, 18.144], [-3.812, -5.474, 18.165], [-5.046, -9.99, 18.506], [-6.272, -6.161, 18.598], [-7.791, -2.23, 18.44], [-5.287, -3.742, 19.409], [-10.454, -11.469, 19.551], [-3.825, -7.57, 19.614], [-7.743, -4.393, 19.768], [-1.386, -0.611, 19.882], [-6.401, -8.319, 19.934], [-3.859, -1.256, 20.296], [-8.939, -8.902, 20.324], [-2.535, -5.027, 20.305]]}}, {"contact_face": "(100)", "contact_strains_percent": [2.7, 2.7], "area_angstrom2": 74.3, "formula": "Ga75P40Pt20", "electron_barrier_eV": 1.29, "hole_barrier_eV": 0.95, "interface_energy_J_per_m2": 0.99, "k_mesh": [4, 4, 1], "largest_force_eV_per_angstrom": 0.053, "relaxation_settled": true, "thickest_mixed_layer_angstrom": 0.0, "contact_atoms": 52, "contact_atoms_over_3.6_angstrom_from_the_semiconductors": 29, "structure_from_the_learned_potential": {"lattice_angstrom": [[3.854, 7.707, 0.0], [-7.707, 3.854, 0.0], [1.606, 2.423, 34.888]], "species": ["Pt", "Pt", "Pt", "Pt", "Ga", "Ga", "Ga", "Ga", "Ga", "Ga", "Ga", "Ga", "Pt", "Pt", "Pt", "Pt", "Ga", "Ga", "Ga", "Ga", "P", "P", "P", "P", "P", "Ga", "Ga", "Ga", "Ga", "Ga", "P", "P", "P", "P", "P", "Ga", "Ga", "Ga", "Ga", "Ga", "P", "P", "P", "P", "P", "Ga", "Ga", "Ga", "Ga", "Ga", "P", "P", "P", "P", "P", "Ga", "Ga", "Ga", "Ga", "Ga", "P", "P", "P", "P", "P", "Ga", "Ga", "Ga", "Ga", "Ga", "P", "P", "P", "P", "P", "Ga", "Ga", "Ga", "Ga", "Ga", "P", "P", "P", "P", "P", "Ga", "Ga", "Ga", "Ga", "Ga", "P", "P", "P", "P", "P", "Ga", "Ga", "Ga", "Ga", "Pt", "Pt", "Pt", "Pt", "Ga", "Ga", "Ga", "Ga", "Ga", "Ga", "Ga", "Ga", "Pt", "Pt", "Pt", "Pt", "Ga", "Ga", "Ga", "Ga", "Ga", "Ga", "Ga", "Ga", "Pt", "Pt", "Pt", "Pt", "Ga", "Ga", "Ga", "Ga", "Ga", "Ga", "Ga", "Ga"], "cartesian_positions_angstrom": [[-0.663, 8.865, -15.286], [-2.537, 5.06, -15.533], [3.157, 6.773, -15.137], [1.196, 2.792, -15.121], [-3.784, 3.308, -14.218], [-0.833, 3.984, -14.009], [-0.444, 1.292, -13.828], [-1.686, 6.869, -13.931], [1.097, 7.718, -13.779], [-2.686, 9.514, -13.705], [-4.335, 6.149, -13.836], [2.243, 4.821, -13.597], [-5.922, 4.223, -13.298], [0.171, 5.766, -12.543], [-2.331, 2.278, -12.488], [-3.399, 7.762, -12.019], [-4.158, 3.94, -11.56], [-7.458, 3.892, -11.435], [-0.939, 7.697, -11.319], [-0.552, 3.696, -11.347], [-3.832, 9.517, -10.402], [-3.814, 5.943, -10.394], [0.039, 9.619, -10.33], [-0.04, 5.74, -10.113], [0.025, 1.896, -10.035], [1.999, 5.746, -8.911], [-5.647, 5.865, -8.866], [-1.983, 9.668, -8.895], [-2.037, 5.767, -8.84], [-1.969, 1.874, -8.772], [-5.753, 3.889, -7.532], [-1.931, 7.728, -7.513], [-5.751, 7.733, -7.472], [-1.968, 3.842, -7.477], [1.929, 7.645, -7.485], [-0.008, 7.698, -6.132], [-3.871, 3.849, -6.11], [-3.834, 7.719, -6.115], [0.021, 0.005, -6.14], [-0.003, 3.856, -6.138], [-3.854, 1.927, -4.769], [-3.854, 5.781, -4.769], [-3.854, 9.634, -4.769], [0.0, 1.927, -4.769], [0.0, 5.781, -4.769], [1.927, 5.781, -3.406], [-1.927, 1.927, -3.406], [-1.927, 5.781, -3.406], [-1.927, 9.634, -3.406], [-5.781, 5.781, -3.406], [1.927, 7.708, -2.044], [-1.927, 3.854, -2.044], [-1.927, 7.708, -2.044], [-5.781, 3.854, -2.044], [1.927, 3.854, -2.044], [-3.854, 7.708, -0.681], [0.0, 0.0, -0.681], [0.0, 3.854, -0.681], [0.0, 7.708, -0.681], [-3.854, 3.854, -0.681], [-3.854, 9.634, 0.681], [0.0, 1.927, 0.681], [0.0, 5.781, 0.681], [0.0, 9.634, 0.681], [-3.854, 5.781, 0.681], [-1.927, 5.781, 2.044], [-1.927, 9.634, 2.044], [-5.781, 5.781, 2.044], [1.927, 5.781, 2.044], [-1.927, 1.927, 2.044], [-1.927, 7.708, 3.406], [-5.781, 3.854, 3.406], [1.927, 3.854, 3.406], [1.927, 7.708, 3.406], [-1.927, 3.854, 3.406], [0.0, 3.854, 4.769], [0.0, 7.708, 4.769], [-3.854, 3.854, 4.769], [-3.854, 7.708, 4.769], [-3.854, 11.561, 4.769], [-0.023, 5.776, 6.149], [0.06, 9.631, 6.129], [-3.889, 5.801, 6.163], [-3.842, 9.604, 6.122], [-0.025, 1.944, 6.118], [-1.873, 9.59, 7.42], [1.939, 5.673, 7.48], [-5.859, 5.905, 7.507], [-1.964, 5.727, 7.532], [-1.892, 1.992, 7.555], [-5.753, 3.872, 8.681], [1.978, 7.662, 8.758], [-1.912, 7.746, 8.978], [-1.816, 3.871, 9.035], [1.76, 3.89, 9.029], [-3.681, 10.99, 10.013], [0.025, 6.77, 9.95], [-3.894, 4.106, 10.074], [-3.95, 7.401, 10.21], [-0.061, 4.307, 10.646], [-2.292, 9.202, 11.166], [1.958, 7.886, 11.184], [-4.246, 5.633, 11.939], [-1.021, 2.283, 12.228], [-1.812, 5.068, 12.328], [1.518, 3.347, 12.469], [0.026, 8.874, 12.389], [0.814, 6.023, 12.543], [-5.197, 3.42, 12.484], [-4.03, 10.688, 12.69], [-3.385, 7.781, 12.882], [-6.725, 5.029, 13.77], [-2.949, 3.258, 13.782], [-5.156, 8.997, 14.212], [-1.163, 7.117, 13.861], [-0.101, 9.099, 15.277], [-3.93, 11.014, 15.429], [-2.01, 5.131, 15.274], [-5.877, 6.852, 15.344], [-2.963, 8.148, 15.464], [0.741, 6.438, 15.401], [-4.806, 4.199, 15.333], [-0.97, 2.32, 15.181], [0.069, 4.299, 16.633], [-3.899, 6.132, 16.786], [1.911, 8.244, 16.8], [-1.998, 10.072, 16.828], [1.024, 6.217, 18.152], [-3.094, 8.172, 18.198], [-0.944, 2.48, 18.197], [-4.989, 4.329, 18.246], [-1.802, 5.357, 18.038], [-5.806, 7.188, 18.207], [0.101, 9.429, 18.096], [-3.929, 11.077, 18.352]]}, "structure_relaxed_in_r2scan": {"lattice_angstrom": [[3.854, 7.707, 0.0], [-7.707, 3.854, 0.0], [1.775, 2.555, 34.808]], "species": ["Pt", "Pt", "Pt", "Pt", "Ga", "Ga", "Ga", "Ga", "Ga", "Ga", "Ga", "Ga", "Pt", "Pt", "Pt", "Pt", "Ga", "Ga", "Ga", "Ga", "P", "P", "P", "P", "P", "Ga", "Ga", "Ga", "Ga", "Ga", "P", "P", "P", "P", "P", "Ga", "Ga", "Ga", "Ga", "Ga", "P", "P", "P", "P", "P", "Ga", "Ga", "Ga", "Ga", "Ga", "P", "P", "P", "P", "P", "Ga", "Ga", "Ga", "Ga", "Ga", "P", "P", "P", "P", "P", "Ga", "Ga", "Ga", "Ga", "Ga", "P", "P", "P", "P", "P", "Ga", "Ga", "Ga", "Ga", "Ga", "P", "P", "P", "P", "P", "Ga", "Ga", "Ga", "Ga", "Ga", "P", "P", "P", "P", "P", "Ga", "Ga", "Ga", "Ga", "Pt", "Pt", "Pt", "Pt", "Ga", "Ga", "Ga", "Ga", "Ga", "Ga", "Ga", "Ga", "Pt", "Pt", "Pt", "Pt", "Ga", "Ga", "Ga", "Ga", "Ga", "Ga", "Ga", "Ga", "Pt", "Pt", "Pt", "Pt", "Ga", "Ga", "Ga", "Ga", "Ga", "Ga", "Ga", "Ga"], "cartesian_positions_angstrom": [[-0.957, 9.069, -15.425], [-2.418, 4.998, -15.457], [2.615, 6.562, -15.127], [1.196, 2.513, -15.114], [-3.667, 3.21, -14.117], [-0.698, 3.903, -13.961], [-0.413, 0.963, -13.87], [-1.716, 6.957, -13.942], [0.879, 8.039, -13.876], [-2.878, 9.583, -13.731], [-4.279, 6.053, -13.797], [2.205, 4.541, -13.581], [-5.81, 4.165, -13.2], [0.296, 5.894, -12.712], [-2.058, 2.338, -12.476], [-3.398, 7.76, -12.049], [-3.985, 3.866, -11.485], [-7.384, 3.878, -11.374], [-0.916, 7.734, -11.403], [-0.444, 3.871, -11.328], [-3.839, 9.501, -10.379], [-3.796, 5.931, -10.39], [-0.049, 9.59, -10.211], [-0.017, 5.839, -10.151], [0.03, 1.949, -10.092], [2.007, 5.761, -8.912], [-5.635, 5.848, -8.881], [-2.014, 9.656, -8.847], [-2.025, 5.778, -8.851], [-1.962, 1.872, -8.809], [-5.768, 3.891, -7.519], [-1.943, 7.713, -7.489], [-5.763, 7.733, -7.492], [-1.952, 3.841, -7.496], [1.942, 7.661, -7.486], [-0.004, 7.699, -6.136], [-3.864, 3.849, -6.126], [-3.853, 7.713, -6.116], [0.018, 0.01, -6.135], [-0.003, 3.853, -6.144], [-3.854, 1.927, -4.769], [-3.854, 5.781, -4.769], [-3.854, 9.634, -4.769], [0.0, 1.927, -4.769], [0.0, 5.781, -4.769], [1.927, 5.781, -3.406], [-1.927, 1.927, -3.406], [-1.927, 5.781, -3.406], [-1.927, 9.634, -3.406], [-5.781, 5.781, -3.406], [1.927, 7.708, -2.044], [-1.927, 3.854, -2.044], [-1.927, 7.708, -2.044], [-5.781, 3.854, -2.044], [1.927, 3.854, -2.044], [-3.854, 7.708, -0.681], [0.0, 0.0, -0.681], [0.0, 3.854, -0.681], [0.0, 7.708, -0.681], [-3.854, 3.854, -0.681], [-3.854, 9.634, 0.681], [0.0, 1.927, 0.681], [0.0, 5.781, 0.681], [0.0, 9.634, 0.681], [-3.854, 5.781, 0.681], [-1.927, 5.781, 2.044], [-1.927, 9.634, 2.044], [-5.781, 5.781, 2.044], [1.927, 5.781, 2.044], [-1.927, 1.927, 2.044], [-1.927, 7.708, 3.406], [-5.781, 3.854, 3.406], [1.927, 3.854, 3.406], [1.927, 7.708, 3.406], [-1.927, 3.854, 3.406], [0.0, 3.854, 4.769], [0.0, 7.708, 4.769], [-3.854, 3.854, 4.769], [-3.854, 7.708, 4.769], [-3.854, 11.561, 4.769], [-0.01, 5.766, 6.121], [0.053, 9.644, 6.135], [-3.901, 5.791, 6.15], [-3.843, 9.612, 6.127], [-0.014, 1.949, 6.132], [-1.877, 9.584, 7.444], [1.927, 5.675, 7.48], [-5.846, 5.926, 7.542], [-1.959, 5.703, 7.472], [-1.891, 2.018, 7.556], [-5.771, 3.867, 8.725], [1.942, 7.678, 8.723], [-1.928, 7.646, 8.83], [-1.803, 3.902, 9.035], [1.766, 3.93, 9.067], [-3.784, 11.124, 10.012], [-0.024, 6.875, 9.981], [-3.878, 4.207, 10.057], [-3.875, 7.633, 10.194], [-0.089, 4.41, 10.707], [-2.429, 9.492, 11.341], [1.859, 8.037, 11.184], [-4.246, 5.766, 11.882], [-1.012, 2.345, 12.26], [-1.845, 5.16, 12.375], [1.483, 3.389, 12.459], [-0.068, 8.951, 12.436], [0.798, 6.115, 12.559], [-5.107, 3.586, 12.598], [-4.138, 10.852, 12.711], [-3.363, 7.87, 12.886], [-6.692, 5.123, 13.854], [-2.857, 3.268, 13.846], [-5.17, 9.019, 14.215], [-1.186, 7.165, 13.937], [-0.108, 9.125, 15.275], [-3.978, 11.089, 15.396], [-1.995, 5.155, 15.33], [-5.704, 6.882, 15.444], [-3.09, 8.026, 15.499], [0.76, 6.501, 15.387], [-4.752, 4.194, 15.344], [-0.917, 2.363, 15.219], [0.17, 4.345, 16.598], [-3.852, 5.98, 16.975], [1.872, 8.301, 16.827], [-2.076, 10.046, 16.706], [1.18, 6.146, 18.154], [-2.869, 8.113, 18.196], [-1.07, 2.641, 18.105], [-5.28, 4.315, 18.261], [-1.586, 5.522, 18.03], [-5.849, 7.1, 18.237], [0.058, 9.585, 18.068], [-3.973, 10.943, 18.264]]}}], "notes_on_the_results": {"notes": ["the search could add or remove atoms at the chemical potentials given, as if from a reservoir, and the interface energy includes what that gained; had the two crystals been their only source, with pure elements left over, the same cells would give 1.28 J/m², or less if those elements reacted in turn"]}, "run_times": ["structure search with the learned potential PET-MAD, 2 runs (135 to 163 atoms): 628 to 718 s each on 16 vCPUs (AMD EPYC).", "r²SCAN relaxation in our DFT code, 2 runs (135 to 163 atoms): 245 to 268 s each on 16 vCPUs (AMD EPYC, Intel Xeon).", "r²SCAN single point in our DFT code (163 atoms): 811 s on 16 vCPUs (AMD EPYC).", "r²SCAN single point in our DFT code (135 atoms): 179 s on 16 vCPUs (AMD EPYC)."]}